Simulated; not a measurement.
{"film": "amorphous InGaZnO₄", "defect": "an oxygen vacancy", "method": "Plane-wave PAW DFT in VASP 6.6.1, with the potentials In_d, Ga_d_GW, Zn, O and H, at 450 eV, in a periodic amorphous cell of about 72 metal atoms, made self-consistent at the one k-point (¼, ¼, ¼). Each run begins with a rough one in PBEsol, which in a charged cell gives a BRMIX warning, as it starts from neutral atoms. Every run is a single point at a structure that r²SCAN relaxed in our DFT code, in a cell that a learned potential had quenched. A defect's structure is a minimum from a search about one site. It needn't be the lowest there, nor its charge the stable one. The cell has one defect for about 100 O, and a uniform background cancels any charge. Its O are matched to the perfect film's by the least movement, which also names any vacant site, and a distance from the defect is from the nearest of that site and its H. r²SCAN and LAK are meta-GGAs, and HSE06 is a screened hybrid. A shift is a core electron's binding energy, as XPS sees it, less its element's mean in the perfect cell. An initial-state shift has no hole, and is that of the depth of r²SCAN's 1s level, for the metals too. A shift with the hole comes from the cost in total energy of taking an electron from one atom's O 1s, In 3d, Ga 2p or Zn 2p shell and out of the cell, while the valence electrons relax, without spin, and the atoms and the other core electrons are held. That cost less the 1s level's depth is set against its mean over eight O, or two atoms of that metal, drawn at random from the perfect cell, and the difference is added to the initial-state shift. A defect's cell is aligned with the perfect one on the levels of the half of the atoms that lie furthest from the defect. The atoms described are any hydroxyl's O, the nearest metal to any H on metal and, where electrons are trapped, the nearby metal or pair of metals whose spheres gain most s electrons in r²SCAN. Beside an H, those must also match the metals that hold the electrons in our DFT code. If that leaves no O or no metal, the most changed one is added, which is that within 4 Å whose 1s level the defect moves most, up or down. In, Ga and Zn count as bonded to O within 2.65, 2.35 and 2.5 Å, and to H within 2.45, 2.2 and 2.25, and H to O within 1.3.", "film's_making": "The film is modelled by 8 cubic, periodic and stoichiometric cells of 168 atoms, with no surface and no hydrogen of their own. A learned potential cooled each from a melt, at 10 K/ps from 1,900 to 700 K, at no pressure. r²SCAN relaxed the cells to zero pressure, though a cube keeps a shear stress of about 1 GPa, and aged them: it put a vacancy (neutral, and +2) or a proton at each O, or a hydride beside each metal atom, relaxed, undid that and relaxed again, and kept any form that was over 0.04 eV lower with no O–O or metal–metal bond. A wider search can still find lower ones. A sputtered or ALD film isn't made so, and its structure may differ.", "known_errors": "An initial-state shift can have the wrong sign beside a defect: in our first 450 or so defects, r²SCAN's hole added 0.4 to 1.0 eV at a hydroxyl, and took 0.3 to 1.0 eV from a metal with trapped electrons, 0.2 ± 0.1 from a hydride's metal and 0.1 ± 0.2 from an O beside a vacancy. Beside a charged defect that was alone, with no free carriers, the shifts would be roughly 0.2 eV higher for each positive charge and lower for each negative one, which can be 100% of them, and that isn't added. The few drawn atoms leave the zero of the shifts with a hole unsure by about 0.04 eV, or 8% of a shift of 0.5 eV. In five defects' cells, a cutoff of 600 eV or four k-points moved r²SCAN's shifts by at most 0.01 eV, or 2% of their mean size. Between gases, such shifts were within about 5% of those of PySCF with all electrons, though each metal had only two or three gases. No larger cell was tried, and no second code has repeated a film.", "lab_check": "Against hydroxyls' measured O 1s shifts in eight crystalline hydroxides and oxyhydroxides, r²SCAN's were 14% (0.16 eV) off on average, mostly too small, which passes our bar of 25%. LAK's and HSE06's were 12% off. In amorphous InGaZnO₄, ZnGa₂O₄ and ZnAl₂O₄, seven separations of O 1s from a metal's line, less the same in that metal's own oxide, were 92% (0.23 eV) off in r²SCAN, which misses that bar, though the sources themselves scatter by 0.1 to 0.3 eV. The shifts of metal–metal bonds in GaSe and InSe had the right sign and were 33% too small, but are too few for a test. No shift at a vacancy or a hydride was checked.", "series": "XPS shifts: oxygen vacancies in amorphous InGaZnO₄", "cell": {"name": "cell 5, site 96", "atoms_with_no_defect": "In24 Ga24 Zn24 O96", "side_Å": 12.84, "film's_density_g/cm³": 5.84}, "charge": "0", "metals_about_the_vacant_site_in_the_perfect_film": "InGa2Zn", "atoms_within_4_Å_of_the_defect_or_described_below,_by_their_numbers_in_this_cell,_xyz_in_Å": "the vacant site: 0.00 0.00 0.00; Ga 27: -1.34 -0.54 0.51; Ga 43: -0.04 1.53 -0.68; Zn 51: 1.41 -0.94 -1.34; O 144: 2.09 0.65 -0.39; In 18: 1.56 0.75 1.62; O 104: -0.20 -1.69 -2.12; O 157: 0.29 2.57 0.88; O 125: -2.39 0.87 1.21; O 164: -1.21 -1.44 2.13; O 75: -2.52 -1.58 -0.57; O 103: -1.74 2.22 -1.20; O 156: 0.91 2.34 -2.13; O 111: 1.84 -1.12 2.52; O 162: 0.23 1.11 3.19; Ga 45: -1.34 -2.92 -1.28; In 7: -1.44 2.39 2.35; O 128: 2.60 -2.36 -1.27; O 133: 1.72 -0.21 -3.38; Ga 34: -0.13 -0.84 -3.75; In 17: -3.61 1.46 -0.34; O 106: -0.99 -3.85 0.30", "atoms": [{"line": "O 1s of atom 144", "is": "the most changed O within 4 Å", "neighbours_(and_how_many_O_each_metal_has)": "Zn at 1.98 Å (4 O), In at 2.08 Å (5 O), In at 2.13 Å (4 O), Ga at 2.32 Å (4 O)", "from_the_defect_Å": 2.23, "in_the_perfect_film": "In at 2.04 Å (4 O), Zn at 2.08 Å (5 O), In at 2.10 Å (6 O)", "moved_from_there_Å": 0.26, "initial-state_shift_in_r²SCAN_eV": 0.5, "of_which_the_change_from_the_perfect_film_eV": 0.72, "shift_with_the_hole_eV": {"r²SCAN": 0.1, "LAK": 0.06, "HSE06": 0.11}}, {"line": "Ga 2p of atom 27", "is": "a metal with a share of the trapped electrons", "neighbours": "O at 1.86, 1.89 and 1.91 Å; nearest metal Ga at 2.71 Å", "from_the_defect_Å": 1.53, "in_the_perfect_film": "O at 1.82, 1.85, 1.85 and 1.86 Å; nearest metal Zn at 2.98 Å", "moved_from_there_Å": 0.34, "s_electrons_gained_in_r²SCAN": 0.07, "initial-state_shift_in_r²SCAN_eV": 0.07, "of_which_the_change_from_the_perfect_film_eV": 0.25, "shift_with_the_hole_eV": {"r²SCAN": -0.51, "LAK": -0.55, "HSE06": -0.53}}, {"line": "Ga 2p of atom 43", "is": "a metal with a share of the trapped electrons", "neighbours": "O at 1.90, 1.91, 1.92 and 2.32 Å; nearest metal Ga at 2.71 Å", "from_the_defect_Å": 1.67, "in_the_perfect_film": "O at 1.86, 1.86, 1.87 and 1.90 Å; nearest metal In at 2.90 Å", "moved_from_there_Å": 0.24, "s_electrons_gained_in_r²SCAN": 0.06, "initial-state_shift_in_r²SCAN_eV": 0.49, "of_which_the_change_from_the_perfect_film_eV": 0.11, "shift_with_the_hole_eV": {"r²SCAN": -0.06, "LAK": -0.06, "HSE06": -0.08}}], "other_atoms_within_4_Å": {"columns": "the atom (and its neighbours), its distance from the defect in Å, its initial-state shift in r²SCAN, and the change in that from the perfect film, in eV", "rows": ["Zn 51 (4 O, was 5 O) 2.16 0.29 0.56", "In 18 (5 O, was 6 O) 2.37 0.37 0.35", "O 104 (Ga2Zn) 2.72 -0.11 0.31", "O 157 (In2GaZn) 2.73 0.23 0.07", "O 125 (In2Ga) 2.81 -0.20 -0.05", "O 164 (InGaZn) 2.84 -0.23 -0.09", "O 75 (Ga2Zn) 3.03 -0.29 -0.14", "O 103 (In3Ga) 3.07 0.26 -0.08", "O 156 (Ga3) 3.29 0.36 -0.10", "O 111 (In2Ga) 3.32 -0.07 0.09", "O 162 (In3Zn) 3.38 0.04 0.11", "Ga 45 (4 O) 3.46 -0.39 0.02", "In 7 (6 O) 3.65 -0.14 -0.03", "O 128 (In2Zn) 3.74 -0.61 0.03", "O 133 (Ga2Zn2) 3.80 0.69 0.12", "Ga 34 (4 O) 3.85 0.16 0.14", "In 17 (5 O) 3.91 -0.16 -0.01", "O 106 (GaZn2) 3.99 -0.60 -0.03"]}, "initial-state_shifts_in_r²SCAN_of_the_cell's_95_O": {"mean_change_from_the_perfect_film_of_the_13_within_4_Å_eV": 0.07, "greatest_eV": {"here": 0.84, "at_the_same_sites_in_the_perfect_film": 0.68}, "number_over_+0.8_eV": {"here": 1, "at_the_same_sites_in_the_perfect_film": 0}}, "mean_seconds_for_one_hole_on_16_vCPUs,_with_the_last_two_starting_from_r²SCAN's_orbitals": {"the start in PBEsol": 203, "r²SCAN": 389, "LAK": 400, "HSE06": 2277}, "run_times": ["r²SCAN ground state, with core levels and field gradients, in VASP, 2 runs (167 to 168 atoms): 502 to 821 s each on 16 vCPUs (AMD EPYC, Intel Xeon).", "single points with a core hole in r²SCAN, then LAK, then HSE06, in VASP, 3 runs (167 atoms): 2,467 to 4,415 s each on 16 vCPUs (AMD EPYC, Intel Xeon).", "LAK ground state, with core levels and field gradients, in VASP (167 atoms): 611 s on 16 vCPUs (Intel Xeon).", "HSE06 ground state, with core levels and field gradients, in VASP (167 atoms): 4,098 s on 16 vCPUs (Intel Xeon)."]}